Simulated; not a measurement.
{"formula": "Pd3InO6", "space_group": "Cmmm", "property": "band gap", "method": {"name": "HSE06, without phonons or spin–orbit coupling", "program": "dft", "known_error": "In our tests HSE06 left no gap in two magnets that are measured to have one of about 1 eV or more."}, "notes": ["The calculation keeps the crystal's symmetry, so it could miss a gap that needs orbitals or charges to order, or atoms to pair.", "Spin–orbit coupling, which is left out, can open a gap in a partly filled 4d or 5d shell.", "The remaining notes are on the crystal's structure and ground state.", "Without a U, r²SCAN can turn an insulating oxide or halide with moments into a metal.", "r²SCAN can give a metal moments that are too large, or that the real one lacks, and can choose the wrong order."], "values": {"band_gap_eV": 0.0, "sizes_of_the_largest_moments_within_atomic_spheres_μB": {"Pd": 0.3}}, "structure": {"cell": {"a": 7.031, "b": 9.973, "c": 3.31}, "sites": [["Pd", "2a", 0, 0, 0], ["Pd", "4f", 0.25, 0.25, 0.5], ["In", "2b", 0.5, 0, 0], ["O", "4j", 0, 0.3499, 0.5], ["O", "8p", 0.2108, 0.1281, 0]], "relaxed_in": "r²SCAN", "starting_structure": "a calculated one from the Alexandria database"}, "ground_state": {"method": "r²SCAN", "program": "dft", "energy_above_hull_meV_per_atom": 20, "band_gap_eV": 0.0, "magnetic_order": "antiferromagnetic"}, "run_times": {"this_property": ["HSE06 single point with band energies, 2 runs (10 atoms, 128 k-points, bands at 8 k-points, spin-polarised): 37 to 57 s each on 16 vCPUs (AMD EPYC).", "PBEsol+U single point, 6 runs (10 atoms, 24 k-points, spin-polarised): 6 to 8 s each on 4 vCPUs (AMD EPYC), summing to 41 s.", "PBEsol+U search for the lowest filling of the orbitals (10 atoms, 24 k-points, spin-polarised, light settings): 19 s on 4 vCPUs (AMD EPYC).", "Together these used 29 vCPU-minutes."]}}